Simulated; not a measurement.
{"formula": "Ba3TlBr", "space_group": "P2_1/m", "property": "band gap", "method": {"name": "HSE06, without phonons or spin–orbit coupling", "program": "dft", "known_error": "In our tests HSE06 left no gap in two magnets that are measured to have one of about 1 eV or more."}, "notes": ["The calculation keeps the crystal's symmetry, so it could miss a gap that needs orbitals or charges to order, or atoms to pair.", "The remaining notes are on the crystal's structure and ground state.", "r²SCAN+rVV10 can give a metal moments that are too large, or that the real one lacks, and can choose the wrong order."], "structure": {"cell": {"a": 9.679, "b": 4.781, "c": 9.733, "beta": 105.17}, "sites": [["Ba", "2e", 0.0633, 0.25, 0.2608], ["Ba", "2e", 0.3189, 0.25, 0.9771], ["Ba", "2e", 0.6129, 0.25, 0.3821], ["Tl", "2e", 0.6689, 0.25, 0.7596], ["Br", "2e", 0.1364, 0.25, 0.6255]], "relaxed_in": "r²SCAN+rVV10", "starting_structure": "a calculated one from the Alexandria database"}, "values": {"band_gap_eV": 0.0}, "ground_state": {"method": "r²SCAN+rVV10", "program": "dft", "energy_above_hull_meV_per_atom": 12, "band_gap_eV": 0.0, "band_gap_with_spin_orbit_eV": 0.0, "magnetic_order": "ferrimagnetic", "kind_of_order_is_decided_in_this_method": false}, "notes_on_the_results": {"notes": ["Neither spin has a gap at the Fermi level in HSE06."]}, "run_times": {"this_property": ["HSE06 single point with band energies (10 atoms, 48 k-points, bands at 11 k-points, spin-polarised): 54 s on 32 vCPUs (AMD EPYC)."]}}